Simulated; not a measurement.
{"formula": "La2ONBr", "space_group": "C2/m", "property": "Bader charges", "method": {"name": "r²SCAN, with Bader's analysis of the density", "program": "our DFT code", "known_error": "In our tests on over 100 crystals, our DFT code's and VASP's mean charges of an element differed by 0.01 e in the median, and by about 0.3 e at most, in perchlorates, where our DFT code's match a calculation with all the electrons."}, "notes": ["A Bader charge is not an oxidation state: in a salt it's usually smaller, and in an alloy it also counts how the atoms share the space.", "Our own script averages the atoms' charges, and gives any maximum of the density on a bond between two like atoms of a non-metal or metalloid to those atoms.", "The remaining notes are on the crystal's structure and ground state.", "The gap in r²SCAN is typically 20 to 30% too narrow, by our tests."], "caution": "The crystal's structure or ground state is in some doubt; see the notes after the results.", "structure": {"cell": {"a": 13.461, "b": 4.115, "c": 10.165, "beta": 125.03}, "sites": [["La", "4i", 0.0465, 0, 0.2957], ["La", "4i", 0.3339, 0, 0.943], ["O", "4i", 0.4445, 0, 0.8092], ["N", "4i", 0.1406, 0, 0.9201], ["Br", "4i", 0.3319, 0, 0.3835]], "relaxed_in": "r²SCAN", "starting_structure": "a calculated one from the Alexandria database"}, "values": {"mean_charges_e": {"La": 1.94, "O": -1.38, "N": -1.69, "Br": -0.81}, "mean_basin_volumes_Å3": {"La": 21.9, "O": 16.1, "N": 17.5, "Br": 37.9}}, "ground_state": {"method": "r²SCAN", "program": "our DFT code", "energy_above_hull_meV_per_atom": 21, "magnetic_order": "none"}, "notes_on_the_results": {"notes": ["The remaining notes are on the crystal's structure and ground state.", "The crystal lies 21 meV per atom above another structure of this formula, one built by analogy with a form of La₂ONI, in space group C2/m too but with its atoms arranged differently."]}, "run_times": {"this_property": ["Our DFT code, r²SCAN single point with Bader charges (10 atoms, 180 k-points): 30 s on 4 vCPUs (Intel Xeon)."]}}